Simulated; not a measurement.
{"formula": "Bi4Sb3Te", "space_group": "Pm", "property": "relaxed structure and formation energy", "method": {"name": "r²SCAN+rVV10", "program": "our DFT code", "known_error": "On compounds with a large volume per atom in our tests, it missed measured formation enthalpies by 0.06 eV per atom and volumes by 1.7% on average. Its competing phases and elements may have used one too. Put on one zero, their energies agreed within 0.13 meV per atom in nine of ten, but about one magnetic run in fifty ended in another state."}, "notes": ["A learned potential took the relaxation's first steps, and DFT finished it. No distortion of lower symmetry was looked for, except any that an order of spins or orbitals brings, so the crystal may be unstable against one.", "The hull is built from a list of measured and predicted phases of these elements, in the same method. Most of those were relaxed by a learned potential and then loosely by DFT, which in a few left the potential's cell as it was.", "Without spin–orbit coupling, which lowers free atoms of Tl, Pb, Bi and Po, the cohesive energy is too high.", "The states at the Fermi level are averaged over about 0.1 eV.", "A label such as Bi1 counts that element's sites, in the structure's order.", "The formation energy is relative to rhombohedral Bi, rhombohedral Sb and trigonal Te.", "Our list of phases has no other structure of this formula, so none was compared."], "values": {"formation_energy_eV_per_atom": -0.015, "energy_above_hull_meV_per_atom": null, "cohesive_energy_eV_per_atom": 2.65, "band_gap_eV": 0.0, "states_at_fermi_level_per_eV_per_atom": 0.51, "unenhanced_sommerfeld_coefficient_mJ_per_K2_per_mol_of_atoms": 1.21, "density_g_per_cm3": 8.47, "volume_Å3_per_atom": 32.55, "magnetic_order": "none", "formation_energy_with_spin_orbit_eV_per_atom": 0.004, "band_gap_with_spin_orbit_eV": 0.0, "states_at_fermi_level_with_spin_orbit_per_eV_per_atom": 0.45, "dimensions_of_bonding": 3, "is_polar": true, "nearest_neighbours_Å": {"Bi–Sb": 3.0, "Bi–Te": 3.13}, "neighbours": {"Bi1": "4 Sb (1 at 3.01, 2 at 3.09 and 1 at 3.40 Å) and 2 Te at 3.33 Å", "Bi2": "4 Sb (1 at 3.00, 2 at 3.21 and 1 at 3.39 Å) and 2 Te at 3.17 Å", "Bi3": "5 Sb (2 at 3.03, 1 at 3.07 and 2 at 3.38 Å) and 1 Te at 3.37 Å", "Bi4": "5 Sb (2 at 3.02, 1 at 3.26 and 2 at 3.37 Å) and 1 Te at 3.13 Å", "Sb1 and Sb2": "6 Bi at 3.00 to 3.40 Å [octahedron, uneven bonds, angles 81 to 96°]", "Sb3": "6 Bi at 3.07 to 3.26 Å [octahedron, angles 85 to 97°]", "Te": "6 Bi at 3.13 to 3.37 Å [TeBi₆ octahedron, angles 83 to 98°]"}, "lowest_mixture_of_other_formulas": null, "energy_above_that_mixture_meV_per_atom": null}, "structure": {"cell": {"a": 7.84, "b": 4.398, "c": 7.951, "beta": 108.22}, "sites": [["Bi", "1a", 0, 0, 0], ["Bi", "1a", 0.486, 0, 0.4861], ["Bi", "1b", 0.0053, 0.5, 0.5115], ["Bi", "1b", 0.4986, 0.5, 0.0177], ["Sb", "1a", 0.2166, 0, 0.7473], ["Sb", "1a", 0.7163, 0, 0.2472], ["Sb", "1b", 0.2201, 0.5, 0.2475], ["Te", "1b", 0.7153, 0.5, 0.747]], "relaxed_in": "r²SCAN+rVV10", "before_relaxation": {"source": "a calculated one from the Alexandria database", "space_group": "Pm", "cell": {"a": 7.985, "b": 4.427, "c": 8.048, "beta": 107.9}, "sites": [["Bi", "1a", 0, 0, 0], ["Bi", "1a", 0.4871, 0, 0.4872], ["Bi", "1b", 0.0024, 0.5, 0.5118], ["Bi", "1b", 0.4962, 0.5, 0.0169], ["Sb", "1a", 0.2129, 0, 0.7456], ["Sb", "1a", 0.7121, 0, 0.2451], ["Sb", "1b", 0.2158, 0.5, 0.2478], ["Te", "1b", 0.7103, 0.5, 0.7471]]}}, "notes_on_the_results": {"notes": ["The values with spin–orbit coupling rest on a further run, with no atom moved. All the others leave it out. In our tests on six compounds, our DFT code and VASP differed by 0.01 eV per atom on average in the coupling's effect on the formation energy. The coupling's change in the states at the Fermi level is only rough, above all near a band's edge, since its tetrahedra aren't corrected for the bands' curvature.", "No moments survive from a start with parallel spins. The first, coarse run had moments, which died in the relaxation."]}, "run_times": {"relaxation_and_ground_state": ["The learned potential PET-MAD, first guess at the structure, which DFT may not use (8 atoms): 9 s on 4 vCPUs (Intel Xeon).", "Our DFT code, r²SCAN+rVV10 single point, 2 runs (8 atoms): 16 s (120 k-points, light settings) and 35 s (32 k-points, spin-polarised) on 4 vCPUs (AMD EPYC).", "Our DFT code, r²SCAN+rVV10 single point (8 atoms, 120 k-points, spin-polarised, light settings): 13 s on 16 vCPUs (AMD EPYC).", "Our DFT code, r²SCAN+rVV10 relaxation, 3 runs (8 atoms, 10 steps): from 65 s (144 k-points, spin-polarised) to 84 s (336 k-points) on 16 vCPUs (AMD EPYC), summing to 3.6 min.", "Our DFT code, r²SCAN+rVV10 single point with band energies (8 atoms, 168 k-points, bands at 261 k-points): 27 s on 16 vCPUs (AMD EPYC).", "Our DFT code, r²SCAN+rVV10 single point with density of states (8 atoms, 80 k-points, 640-point k-mesh for the density of states): 15 s on 16 vCPUs (AMD EPYC).", "Our DFT code, r²SCAN+rVV10+SOC single point with density of states (8 atoms, 80 k-points, 640-point k-mesh for the density of states): 65 s on 16 vCPUs (AMD EPYC).", "Together these used 93 vCPU-minutes."]}}